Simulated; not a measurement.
{"material": "amorphous Si₉₃B₇ oxynitride with 23% N", "family": "silicate glasses and oxynitrides", "design": {"base": "Si", "second": "B", "second_percent": 7, "third": null, "third_percent": 0, "fourth": null, "fourth_percent": 0, "nitrogen": 23}, "nominal_atomic_percent": {"B": 2.53, "N": 14.67, "O": 49.12, "Si": 33.67}, "method": "One cell of this glass, which learned potentials quenched from the melt and DFT then relaxed. One cell's values scatter about the glass's. Springs kept the hot anions from pairing. So fast a quench leaves more disorder than a real glass has, and the composition may really crystallise or unmix. VASP then calculated the cells in r²SCAN+rVV10 at one k-point, without spin. A cell counts as relaxed if no force is over 0.15 eV/Å. A learned potential proposes how the ions follow a strain or a field, and directions in which it slides are pinned. That can leave one cell's modulus a fifth too high. The moduli are Voigt's averages, an upper bound. Neighbours are counted within 1.32 times the cation's usual distance to its three nearest anions, and their means are over the cations. The mean bond length averages each kind of bond's median. The formation energy is from the elements' crystals and molecules, whose runs had their own cutoff and k-meshes, with no correction. The electrons' responses are plain r²SCAN's. The spectrum is of independent electrons on a finer mesh, with the empty bands raised by HSE06's shift. Tauc's line is fitted where α is 30,000 to 200,000 per cm, and no gap is given where it ends well below the cells' lowest transitions. The index is at 633 nm, from ε∞ in a finite field, with that spectrum's dispersion.", "check_against_measurements": {"summary": "Against measurements on dense films and bulk glasses of oxides and oxynitrides, this method's mean error, and its root-mean-square error in a change, were: density 1% low and 5% (45 cases); Young's modulus 18% low and 21% (29 cases); index 1% high and 3% (34 cases); dielectric constant κ 3% low and 37% (76 cases); Tauc gap 13% low and 23% (31 cases, and 1 with no value). Over amorphous materials of all sorts, they were 1% high and 2% for 50 bond lengths, and 1% high and 13% for 53 coordination numbers. No formation energy or thermal conductivity was compared.", "properties": {"density": {"bar": "met", "least_change_taken_as_resolved": "12%"}, "Young's modulus": {"bar": "missed, with an error in a change of 21% (23% among films), against a bar of 11% and 64% for predicting no change", "least_change_taken_as_resolved": "26%"}, "refractive index": {"bar": "missed, with an error in a change of 4.1% among films, against a bar of 3.5% and 19% for predicting no change", "least_change_taken_as_resolved": "7%"}, "dielectric constant κ": {"bar": "missed, with an error in a change of 37% (45% among films), against a bar of 15% and 90% for predicting no change", "least_change_taken_as_resolved": "45%"}, "Tauc gap": {"bar": "missed, with an error in a change of 23%, against a bar of 9% and 39% for predicting no change", "least_change_taken_as_resolved": "26%"}, "mean bond length": {"bar": "missed, with an error in a change of 2.7% among films, against a bar of 2% and 22% for predicting no change", "least_change_taken_as_resolved": "4%"}, "mean coordination number": {"bar": "missed, with an error in a change of 13% (15% among films), against a bar of 10% and 69% for predicting no change", "least_change_taken_as_resolved": "17%"}}}, "caution": "Some of these results are doubtful; see the notes after them.", "atoms_in_the_cell": {"B": 3, "N": 15, "O": 50, "Si": 34}, "density_g_per_cm3": 2.337, "youngs_modulus_gpa": 83.846, "mean_coordination": 3.811, "mean_bond_length_angstrom": 1.638, "formation_energy_ev_per_atom": -2.409, "static_dielectric_constant": 4.67, "refractive_index": 1.578, "tauc_gap_ev": 5.108, "bulk_modulus_gpa": 58.361, "shear_modulus_gpa": 33.258, "electronic_dielectric_constant": 2.449, "hse06_gap_between_levels_at_gamma_ev": 4.264, "failures": [], "structure_from_the_learned_potential": {"cubic_cell_side_angstrom": 11.255, "positions_angstrom": {"B": [[4.354, 0.715, 1.292], [6.809, 0.017, 9.732], [4.789, 9.557, 5.536]], "N": [[3.752, 6.87, 3.022], [0.817, 10.609, 7.505], [5.006, 5.425, 9.18], [7.317, 9.952, 7.555], [8.15, 0.217, 9.791], [1.221, 11.053, 1.47], [4.735, 10.243, 6.627], [3.551, 1.393, 2.311], [6.549, 5.567, 7.314], [9.519, 2.764, 9.697], [9.331, 11.216, 6.969], [2.797, 1.367, 6.814], [2.994, 10.517, 8.97], [5.566, 10.885, 9.428], [7.691, 2.5, 0.172]], "O": [[0.248, 4.297, 8.055], [7.9, 7.659, 3.335], [0.913, 8.378, 9.418], [0.413, 10.923, 10.164], [8.719, 4.104, 6.213], [10.329, 9.484, 0.572], [2.473, 8.911, 0.216], [2.523, 4.046, 6.484], [10.029, 0.846, 0.52], [3.623, 1.76, 10.047], [8.666, 9.207, 5.253], [9.677, 7.301, 10.359], [10.427, 7.542, 4.436], [1.051, 8.549, 2.35], [9.613, 2.376, 4.264], [7.716, 1.508, 2.626], [5.702, 3.086, 2.407], [0.752, 1.838, 3.05], [6.86, 3.382, 8.946], [3.392, 4.14, 2.693], [4.201, 5.55, 0.582], [0.136, 0.592, 5.244], [1.788, 2.43, 0.705], [4.85, 3.251, 7.238], [10.005, 5.025, 4.152], [0.995, 2.363, 9.608], [9.111, 5.915, 8.112], [10.883, 1.833, 7.558], [7.544, 0.176, 4.881], [4.135, 2.702, 4.744], [0.097, 3.442, 5.634], [3.796, 11.102, 0.38], [7.611, 10.177, 2.561], [0.861, 6.055, 3.073], [8.304, 6.678, 5.708], [9.94, 9.545, 8.896], [8.25, 5.102, 10.485], [10.175, 7.14, 1.658], [4.918, 8.834, 4.489], [9.812, 0.105, 3.273], [3.389, 9.613, 2.611], [7.97, 8.307, 0.792], [5.705, 8.483, 2.038], [5.692, 0.922, 1.059], [1.149, 6.727, 0.426], [5.26, 8.163, 8.231], [2.758, 4.187, 10.182], [2.946, 6.821, 9.86], [7.231, 7.223, 9.41], [0.712, 5.876, 5.826]], "Si": [[8.007, 3.572, 10.083], [1.826, 1.356, 1.919], [0.332, 9.822, 8.967], [3.907, 0.116, 10.009], [3.721, 5.466, 10.263], [5.736, 4.254, 8.113], [9.536, 8.078, 0.511], [0.969, 4.427, 6.573], [2.436, 0.034, 7.632], [10.999, 2.884, 8.746], [8.109, 10.468, 6.061], [6.705, 2.102, 1.55], [0.523, 7.102, 1.886], [1.845, 7.735, 10.569], [4.227, 2.788, 3.135], [8.185, 0.176, 3.368], [8.745, 10.498, 8.398], [9.855, 3.725, 5.096], [5.96, 6.722, 8.517], [11.19, 6.113, 4.413], [2.323, 2.662, 10.446], [2.091, 9.575, 1.648], [10.952, 0.432, 6.777], [3.779, 5.572, 2.12], [8.835, 7.744, 4.649], [8.175, 5.535, 6.812], [8.972, 1.502, 10.759], [11.118, 10.885, 0.419], [3.548, 2.741, 6.326], [5.63, 9.751, 7.962], [7.285, 8.648, 2.212], [4.387, 8.375, 2.976], [8.611, 6.404, 9.576], [10.767, 1.257, 3.927]]}}, "structure_relaxed_by_dft": {"cubic_cell_side_angstrom": 11.238, "positions_angstrom": {"B": [[4.344, 0.716, 1.294], [6.793, 0.024, 9.741], [4.811, 9.56, 5.523]], "N": [[3.728, 6.867, 3.071], [0.81, 10.599, 7.494], [5.021, 5.414, 9.194], [7.304, 9.946, 7.552], [8.137, 0.219, 9.79], [1.216, 11.026, 1.484], [4.747, 10.239, 6.618], [3.545, 1.389, 2.321], [6.535, 5.557, 7.303], [9.526, 2.772, 9.698], [9.316, 11.197, 6.951], [2.798, 1.349, 6.79], [2.973, 10.507, 8.97], [5.556, 10.853, 9.426], [7.689, 2.513, 0.175]], "O": [[0.246, 4.302, 8.04], [7.889, 7.641, 3.311], [0.914, 8.366, 9.4], [0.396, 10.914, 10.151], [8.696, 4.091, 6.198], [10.32, 9.462, 0.579], [2.472, 8.888, 0.225], [2.525, 4.032, 6.489], [10.018, 0.856, 0.538], [3.642, 1.752, 10.03], [8.64, 9.202, 5.229], [9.681, 7.293, 10.326], [10.415, 7.535, 4.418], [1.049, 8.513, 2.349], [9.587, 2.367, 4.255], [7.698, 1.497, 2.611], [5.689, 3.09, 2.415], [0.728, 1.849, 3.024], [6.872, 3.373, 8.926], [3.371, 4.129, 2.701], [4.18, 5.559, 0.612], [0.136, 0.599, 5.226], [1.789, 2.408, 0.689], [4.844, 3.237, 7.25], [9.985, 5.018, 4.14], [1.024, 2.354, 9.56], [9.1, 5.894, 8.089], [10.855, 1.835, 7.542], [7.505, 0.172, 4.873], [4.144, 2.706, 4.751], [0.097, 3.437, 5.62], [3.782, 11.079, 0.392], [7.559, 10.156, 2.546], [0.86, 6.019, 3.053], [8.292, 6.674, 5.693], [9.921, 9.532, 8.883], [8.233, 5.115, 10.474], [10.151, 7.108, 1.643], [4.98, 8.859, 4.462], [9.782, 0.085, 3.271], [3.382, 9.602, 2.626], [7.954, 8.297, 0.767], [5.68, 8.434, 2.007], [5.677, 0.945, 1.034], [1.147, 6.705, 0.411], [5.238, 8.153, 8.219], [2.774, 4.181, 10.179], [2.96, 6.816, 9.843], [7.232, 7.238, 9.369], [0.718, 5.868, 5.81]], "Si": [[8.012, 3.582, 10.071], [1.822, 1.35, 1.916], [0.329, 9.811, 8.952], [3.915, 0.105, 10.003], [3.729, 5.465, 10.268], [5.735, 4.246, 8.113], [9.523, 8.06, 0.5], [0.971, 4.422, 6.562], [2.413, 0.043, 7.64], [10.99, 2.884, 8.732], [8.087, 10.455, 6.056], [6.694, 2.115, 1.542], [0.517, 7.072, 1.872], [1.847, 7.721, 10.548], [4.216, 2.784, 3.141], [8.152, 0.162, 3.359], [8.731, 10.49, 8.388], [9.834, 3.717, 5.084], [5.948, 6.717, 8.502], [11.178, 6.104, 4.396], [2.337, 2.653, 10.419], [2.087, 9.552, 1.659], [10.933, 0.435, 6.76], [3.755, 5.578, 2.154], [8.821, 7.738, 4.63], [8.156, 5.526, 6.791], [8.965, 1.506, 10.751], [11.101, 10.869, 0.431], [3.551, 2.731, 6.326], [5.623, 9.74, 7.955], [7.258, 8.622, 2.187], [4.386, 8.366, 2.985], [8.606, 6.405, 9.548], [10.738, 1.249, 3.908]]}}, "notes_on_the_results": {"known_limit": "Over the 6 cells of amorphous Si₉₃B₇ oxynitride with 23% N, 4 of the 15 B atoms have only two neighbours. The learned potential's fast quench often leaves such atoms, so boron's coordination here, and the properties that depend on it, needn't be a real glass's."}, "run_times": ["melt and quench on the learned potential PET-MAD-S 1.6 (with VASP's single points, to correct its pressure), 6 runs (97 to 102 atoms): 3,962 to 10,082 s each on 4 vCPUs (AMD EPYC, Intel Xeon).", "r²SCAN+rVV10 relaxation in VASP, 6 runs (97 to 102 atoms): 187 to 531 s each on 16 vCPUs (AMD EPYC, Intel Xeon).", "r²SCAN response to a field in VASP, 4 runs (97 to 102 atoms): 706 to 1,552 s each on 16 vCPUs (AMD EPYC, Intel Xeon).", "r²SCAN+rVV10 force constants in VASP, 4 runs (97 to 102 atoms): 373 to 875 s each on 16 vCPUs (AMD EPYC, Intel Xeon).", "r²SCAN+rVV10 elastic constants in VASP, 6 runs (97 to 102 atoms): 629 to 1,035 s each on 16 vCPUs (AMD EPYC, Intel Xeon).", "HSE06 levels in VASP, 4 runs (97 to 102 atoms): 156 to 206 s each on 16 vCPUs (AMD EPYC, Intel Xeon).", "r²SCAN optical spectrum in VASP, 4 runs (97 to 102 atoms): 303 to 584 s each on 16 vCPUs (AMD EPYC, Intel Xeon).", "r²SCAN response to a field in VASP (again, by damped steps, as the Born charges had missed their sum rule) (97 atoms): 2,563 s on 16 vCPUs (Intel Xeon)."]}